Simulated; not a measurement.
{"formula": "Cu6TaVS8", "space_group": "P-4m2", "property": "phonon spectrum", "method": {"name": "harmonic phonons by finite displacements in r²SCAN", "program": "The DFT code for the forces and phonopy 4.13 for the interpolation, with our own scripts for the force constants and sums", "known_error": "In our tests of r²SCAN on insulators without moments, the highest optical frequency at Γ, without any longitudinal shift, was typically 1.3% from the measured one (91 crystals) and the entropy at 298 K 1.2% (62), with nine in ten within about 6 and 4%, but one soft polar mode was 30% too low."}, "notes": ["The force constants are from frozen waves at 6 distinct wavevectors, on a superlattice that is at least 10 Å across.", "The LO–TO splitting is from Born charges and ε∞ found by perturbation theory with r²SCAN.", "The optical frequencies at Γ are without the shift of the longitudinal modes.", "The sums over the modes are given whether or not the crystal survives to each temperature, and leave out anharmonicity and thermal expansion.", "An instability between the calculated wavevectors could be missed, as could a weak one to a uniform strain.", "The Debye temperature is that of a Debye spectrum with the same mean frequency, and can lie far from the usual one, which rests on the sound waves.", "The dispersion's lines are in the reciprocal axes of the conventional cell, and run from Γ up to the wave that doubles the primitive cell. A point with * is interpolated, which is least sure for the lowest branches, and can make a real mode imaginary. At ζ = 0 the longitudinal modes have their shift for that direction.", "The values leave out spin–orbit coupling.", "The remaining notes are on the crystal's structure and ground state.", "r²SCAN puts Cu's and Ag's filled d levels too high, so such a compound's gap is typically 0.6 to 1.1 eV too narrow, and can close."], "structure": {"cell": {"a": 7.685, "c": 5.438}, "sites": [["Cu", "1a", 0, 0, 0], ["Cu", "1b", 0.5, 0.5, 0], ["Cu", "4i", 0.2461, 0.2461, 0.5], ["Ta", "1c", 0.5, 0.5, 0.5], ["V", "1d", 0, 0, 0.5], ["S", "4j", 0.2336, 0, 0.2647], ["S", "4k", 0.2546, 0.5, 0.2562]], "relaxed_in": "r²SCAN", "starting_structure": "a calculated one from the Materials Project"}, "values": {"has_imaginary_modes": false, "highest_frequency_cm-1": 460, "optical_frequencies_at_gamma_cm-1": [46, 72, 80, 80, 89, 91, 91, 99, 99, 118, 123, 123, 153, 155, 167, 167, 178, 189, 206, 208, 208, 215, 231, 231, 249, 251, 251, 256, 262, 268, 269, 269, 295, 301, 301, 301, 304, 396, 415, 415, 415, 420, 452, 455, 455], "highest_longitudinal_frequency_at_gamma_cm-1": 459, "frequencies_at_zone_boundary_cm-1": {"X": [42, 48, 53, 57, 72, 79, 79, 84, 86, 89, 90, 94, 116, 120, 122, 155, 155, 161, 170, 181, 189, 205, 207, 210, 217, 230, 231, 249, 250, 252, 257, 261, 268, 269, 272, 295, 300, 300, 301, 302, 396, 414, 415, 420, 421, 451, 454, 459], "M": [43, 46, 46, 50, 79, 79, 81, 81, 93, 93, 95, 95, 115, 123, 123, 154, 165, 166, 166, 170, 189, 200, 208, 208, 221, 231, 231, 249, 251, 251, 258, 263, 268, 270, 270, 295, 299, 299, 300, 300, 396, 413, 416, 416, 420, 450, 455, 455], "A": [46, 46, 71, 71, 79, 83, 83, 86, 92, 99, 99, 106, 126, 126, 132, 148, 156, 165, 165, 178, 179, 196, 210, 210, 223, 223, 230, 251, 253, 257, 257, 262, 265, 265, 276, 288, 293, 303, 305, 305, 396, 417, 417, 418, 420, 455, 458, 458], "Z": [46, 46, 51, 51, 51, 80, 80, 91, 93, 108, 108, 110, 123, 123, 134, 148, 151, 167, 167, 170, 189, 201, 209, 209, 223, 223, 225, 249, 252, 257, 257, 262, 262, 262, 276, 289, 296, 305, 307, 307, 396, 415, 415, 421, 421, 458, 458, 458], "R": [60, 61, 64, 66, 67, 68, 82, 90, 93, 97, 101, 108, 121, 123, 133, 154, 154, 155, 169, 176, 187, 200, 209, 211, 221, 223, 226, 250, 251, 256, 258, 260, 262, 268, 276, 288, 295, 304, 305, 306, 396, 415, 418, 419, 420, 456, 457, 460]}, "dispersion_cm-1": {"(ζ, 0, 0)": {"ζ = 0": [0, 0, 0, 46, 72, 81, 81, 89, 91, 91, 99, 99, 118, 123, 123, 153, 155, 167, 167, 178, 189, 206, 208, 209, 215, 231, 231, 249, 251, 251, 256, 262, 268, 269, 269, 295, 301, 301, 301, 304, 396, 415, 415, 420, 420, 452, 455, 459], "ζ = 1/4*": [23, 32, 43, 54, 63, 80, 84, 87, 90, 91, 94, 97, 117, 121, 122, 154, 155, 164, 168, 180, 189, 206, 208, 209, 216, 231, 231, 249, 250, 251, 257, 261, 268, 269, 271, 295, 300, 301, 301, 303, 396, 414, 415, 420, 421, 452, 454, 459], "ζ = 1/2": [42, 48, 53, 57, 72, 79, 79, 84, 86, 89, 90, 94, 116, 120, 122, 155, 155, 161, 170, 181, 189, 205, 207, 210, 217, 230, 231, 249, 250, 252, 257, 261, 268, 269, 272, 295, 300, 300, 301, 302, 396, 414, 415, 420, 421, 451, 454, 459]}, "(ζ, ζ, 0)": {"ζ = 0": [0, 0, 0, 46, 72, 81, 81, 89, 91, 91, 99, 99, 118, 123, 123, 153, 155, 167, 167, 178, 189, 206, 208, 209, 215, 231, 231, 249, 251, 251, 256, 262, 268, 269, 269, 295, 301, 301, 301, 304, 396, 415, 415, 420, 420, 452, 455, 459], "ζ = 1/4*": [30, 31, 57, 64, 64, 74, 85, 85, 86, 91, 93, 98, 116, 121, 123, 155, 156, 165, 166, 179, 189, 204, 208, 208, 217, 230, 232, 249, 251, 251, 257, 261, 268, 270, 271, 295, 300, 300, 301, 302, 396, 413, 417, 418, 420, 451, 456, 458], "ζ = 1/2": [43, 46, 46, 50, 79, 79, 81, 81, 93, 93, 95, 95, 115, 123, 123, 154, 165, 166, 166, 170, 189, 200, 208, 208, 221, 231, 231, 249, 251, 251, 258, 263, 268, 270, 270, 295, 299, 299, 300, 300, 396, 413, 416, 416, 420, 450, 455, 455]}, "(0, 0, ζ)": {"ζ = 0": [0, 0, 0, 46, 72, 81, 81, 89, 91, 91, 99, 99, 118, 123, 123, 153, 155, 167, 167, 178, 189, 207, 208, 208, 215, 231, 231, 249, 251, 251, 256, 262, 268, 269, 269, 296, 301, 301, 301, 304, 396, 415, 415, 419, 420, 455, 455, 457], "ζ = 1/4*": [30, 30, 48, 65, 66, 66, 86, 86, 91, 92, 105, 105, 122, 123, 123, 152, 153, 167, 167, 177, 187, 205, 209, 209, 220, 227, 227, 251, 253, 254, 254, 262, 265, 265, 272, 293, 300, 303, 304, 304, 396, 415, 415, 420, 420, 457, 457, 457], "ζ = 1/2": [46, 46, 51, 51, 51, 80, 80, 91, 93, 108, 108, 110, 123, 123, 134, 148, 151, 167, 167, 170, 189, 201, 209, 209, 223, 223, 225, 249, 252, 257, 257, 262, 262, 262, 276, 289, 296, 305, 307, 307, 396, 415, 415, 421, 421, 458, 458, 458]}}, "density_of_states": {"bin_width_cm-1": 25, "percent_of_modes": [0, 2, 9, 12, 7, 1, 8, 4, 9, 4, 15, 4, 7, 0, 0, 2, 8, 0, 6]}, "mean_frequency_cm-1": 221, "mean_frequency_by_element_cm-1": {"Cu": 135, "Ta": 165, "V": 323, "S": 279}, "debye_temperature_of_the_mean_frequency_K": 423, "widest_gap_cm-1": 89, "branch_groups": [{"branches": 15, "range_cm-1": [0, 134], "kinetic_energy_percent": {"Cu": 68, "S": 17, "Ta": 13}}, {"branches": 6, "range_cm-1": [148, 189], "kinetic_energy_percent": {"Cu": 79, "S": 11}}, {"branches": 6, "range_cm-1": [196, 232], "kinetic_energy_percent": {"S": 60, "Cu": 25, "V": 15}}, {"branches": 8, "range_cm-1": [249, 276], "kinetic_energy_percent": {"S": 85, "Cu": 14}}, {"branches": 5, "range_cm-1": [288, 307], "kinetic_energy_percent": {"S": 92}}, {"branches": 1, "range_cm-1": [396, 396], "kinetic_energy_percent": {"S": 99}}, {"branches": 4, "range_cm-1": [413, 421], "kinetic_energy_percent": {"S": 86, "Ta": 13}}, {"branches": 3, "range_cm-1": [450, 460], "kinetic_energy_percent": {"V": 51, "S": 47}}], "zero_point_energy_meV_per_atom": 41.0, "vibrational_free_energy_meV_per_atom": {"50 K": 40, "100 K": 37, "200 K": 21, "298 K": -5, "600 K": -125, "1000 K": -342}, "vibrational_entropy_J_per_K_mol_atoms": {"50 K": 3.2, "100 K": 9.5, "200 K": 20.9, "298 K": 29.4, "600 K": 45.7, "1000 K": 58.2}, "isochoric_heat_capacity_J_per_K_mol_atoms": {"50 K": 5.9, "100 K": 12.7, "200 K": 19.8, "298 K": 22.3, "600 K": 24.2, "1000 K": 24.7}, "isochoric_specific_heat_at_298_K_J_per_g_K": 0.41, "mean_on_site_force_constant_N_per_m": {"Cu": 85, "Ta": 451, "V": 375, "S": 167}, "rms_displacement_along_one_axis_at_298_K_Å": {"Cu": 0.117, "Ta": 0.076, "V": 0.077, "S": 0.097}, "rms_displacement_along_one_axis_at_0_K_Å": {"Cu": 0.05, "Ta": 0.03, "V": 0.039, "S": 0.05}, "rms_displacement_by_axis_at_298_K_Å": {"Cu": {"c": 0.117, "perpendicular to c": 0.117}, "Ta": {"c": 0.076, "perpendicular to c": 0.077}, "V": {"c": 0.078, "perpendicular to c": 0.077}, "S": {"c": 0.097, "perpendicular to c": 0.097}}}, "ground_state": {"method": "r²SCAN", "program": "dft", "energy_above_hull_meV_per_atom": 0, "magnetic_order": "none"}, "notes_on_the_results": {"notes": ["The zone's boundary is listed only where a wave doubles the cell. The softest mode there has 38% of its kinetic energy on Ta, 38% on Cu and 23% on S, and moves the atoms mostly along c."]}, "run_times": {"this_property": ["r²SCAN single point (16 atoms, 64 k-points): 31 s on 4 vCPUs (AMD EPYC).", "r²SCAN single point, 70 runs: from 10 s (16 atoms, 64 k-points) to 38 s (32 atoms, 32 k-points) on 16 vCPUs (AMD EPYC), summing to 27 min.", "r²SCAN DFPT permittivity and Born charges with their ground state (16 atoms, 72 k-points, further k-points of its own for the field's response): 25 s on 16 vCPUs (AMD EPYC).", "phonopy, phonon spectrum and thermal properties from given force constants (16 atoms): 3 s on 4 vCPUs (Intel Xeon).", "phonopy, phonon density of states from given force constants (16 atoms): 1 s on 4 vCPUs (Intel Xeon).", "phonopy, phonon dispersion from given force constants (16 atoms): 1 s on 4 vCPUs (Intel Xeon).", "Together these used 7.3 vCPU-hours."]}}